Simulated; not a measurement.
{"formula": "HfPdGa", "space_group": "P-62c", "property": "surface energy and work function", "of": {"face": "(1 1 -2 2)", "terminations": ["half a plane of Pd, with Pd at 1.09 Å and Ga at 1.18 Å beneath it as cut", "half a plane of Pd, with HfPd at 0.32 Å beneath it as cut"]}, "method": {"name": "r²SCAN on a slab", "program": "dft", "known_error": "In our r²SCAN tests, work functions were 0.2 eV too low on average and up to 0.7 (37 faces of 16 crystals), and five elements' mean surface energies within 21% of measurement; compounds' are untested."}, "notes": ["The surface stress is rough: in our test on one face of a metal, it went from 0.8 to 1.9 N/m with the mesh and the thickness.", "The cut leaves half of one plane on each side, and a face that ends in a whole plane can have very different values.", "The slab's two sides differ, so its energy and stress are their means, and any pair of numbers is in the order of the terminations.", "The slab is bare and stoichiometric. A learned potential (PET-OMat) chose its cut and starting positions, from which r²SCAN relaxed it, with its middle held. A reconstruction may have been missed, and no other thickness was tried.", "The values leave out spin–orbit coupling."], "structure": {"cell": {"a": 7.152, "c": 6.922}, "sites": [["Hf", "6h", 0.0216, 0.409, 0.25], ["Pd", "2b", 0, 0, 0.25], ["Pd", "4f", "1/3", "2/3", 0.5318], ["Ga", "6g", 0.7314, 0, 0]], "relaxed_in": "r²SCAN", "starting_structure": "a measured one from the Crystallography Open Database", "slab": {"atoms": 90, "thickness_A": 12.4, "surface_cell": {"a": 9.95, "b": 12.39, "gamma": 90.0}}}, "values": {"mean_surface_energy_J_per_m2": 1.78, "work_function_eV": [4.33, 4.06], "mean_tensile_surface_stress_averaged_over_directions_N_per_m": 1.9, "outer_atoms_move_out_from_slab_middle_A": [{"Pd": -0.16}, {"Pd": -0.18}]}, "ground_state": {"method": "r²SCAN", "program": "dft", "energy_above_hull_meV_per_atom": 5, "magnetic_order": "none"}, "notes_on_the_results": {"notes": ["The cut breaks 14.6 Hf–Ga (2.95 to 3.13 Å), 13.0 Hf–Pd (2.77 to 2.85 Å), 8.9 Pd–Ga (2.59 to 2.66 Å), 8.1 Hf–Hf (3.47 to 3.57 Å) and 0.8 Pd–Pd (3.02 Å) bonds per nm², for the two new faces together.", "Another cut of this face gives 1.71 J/m², as the mean of its two sides.", "The remaining notes are on the crystal's structure and ground state.", "The crystal lies 5 meV per atom above another structure of this formula, one built by analogy with a form of HfPdGe, in space group P2_1/m."]}, "run_times": {"this_property": ["The learned potential PET-OMat, first guess at the structure, which DFT may not use (18 atoms): 11 s on 4 vCPUs (AMD EPYC).", "The learned potential PET-OMat, screening and relaxations of candidate slabs, 3 runs (at most 112 atoms): from 78 s (1 face) to 3.5 min (12 faces) on 16 vCPUs (AMD EPYC), summing to 7.3 min.", "r²SCAN relaxation in a fixed cell, 6 runs (cell with vacuum): from 1.9 min (36 atoms, 36 k-points, 6 steps) to 7.1 min (72 atoms, 18 k-points, 6 steps) on 16 vCPUs (AMD EPYC), summing to 29 min.", "r²SCAN single point, 11 runs: from 30 s (18 atoms, 640 k-points) to 8.1 min (90 atoms, 30 k-points, cell with vacuum) on 16 vCPUs (AMD EPYC), summing to 38 min.", "Together these used 20 vCPU-hours.", "These runs were for 6 cuts of its faces together."]}}